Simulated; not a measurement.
{"formula": "Y2Si2O7", "space_group": "P2_1/c", "property": "point defect", "of": {"defect": "P on Si's site"}, "method": {"name": "DD-RSH-CAM supercell at one k-point, with the atoms held where r²SCAN left them after a search in PBEsol, and corrected for its size", "program": "VASP 6.6.1, with our DFT code for the band gap and the permittivities, and pydefect 0.10.1 for the correction", "known_error": "Seventeen donors' levels were 0.19 eV from measured ones on average, but the six deeper than 0.1 eV were 0.4 off and the worst 1.7."}, "notes": ["Charges from +1 to −3 were calculated, in a supercell of 88 atoms whose images lie 10.4 Å apart. There, at one mean-value k-point, away from Γ, VASP relaxed 18 defect structures with PBEsol, and then, with r²SCAN, the best at each charge that the defect held. A relaxation stops, often at its first step in the second functional, once it is predicted to gain under 4 meV more in the first or 8 meV in the second, and that gain is counted. One that runs out of steps may have up to 50 meV left. The size correction (after Kumagai and Oba) uses a static permittivity of 8.5 to 10.3 by axis.", "Only the nearest neighbours are listed, so longer bonds may be left out.", "In our tests on nine oxides of Zn, Cd or main-group metals, DD-RSH-CAM's gap was always wider than the measured one, by 0.7 eV on average. So this gap may be too wide, and levels may lie nearer one edge or both than is given.", "The remaining notes are on the crystal's structure and ground state.", "The gap in r²SCAN is typically 20 to 30% too narrow, by our tests."], "caution": "Some of these results are doubtful; see the notes after them.", "structure": {"cell": {"a": 4.701, "b": 10.852, "c": 5.595, "beta": 96.09}, "sites": [["Y", "4e", 0.388, 0.1507, 0.5927], ["Si", "4e", 0.1405, 0.6118, 0.3566], ["O", "2a", 0, 0, 0], ["O", "4e", 0.1178, 0.2019, 0.2512], ["O", "4e", 0.2946, 0.5513, 0.135], ["O", "4e", 0.3771, 0.6823, 0.5399]], "relaxed_in": "r²SCAN", "starting_structure": "a calculated one from the Materials Project"}, "values": {"host_band_gap_eV": 8.74, "stable_charges": [1, -1, -3], "transition_levels": [{"charges": "+1/-1", "above_valence_band_eV": 7.0, "below_conduction_band_eV": 1.74}, {"charges": "-1/-3", "above_valence_band_eV": 8.09, "below_conduction_band_eV": 0.65}]}, "ground_state": {"method": "r²SCAN", "program": "our DFT code", "energy_above_hull_meV_per_atom": 0, "magnetic_order": "none"}, "notes_on_the_results": {"notes": ["VASP then ran DD-RSH-CAM on six of the defect's structures and on the perfect cell, with the atoms held. Those are the states that were stable in r²SCAN or might become so, and the hybrid hasn't tested any other charge. The valence-band top is the perfect cell's highest level, moved by r²SCAN's step from its k-point to the true top, and the gap of 8.7 eV is DD-RSH-CAM's by our DFT code. DD-RSH-CAM's share of exact exchange falls from 100% at short range to 32% at long range, which is the inverse of the crystal's electronic permittivity, and is half way between at 0.3 Å.", "As the Fermi level rises through the gap, the defect's charge goes from +1 to −1, then −3. (+1/−1) lies 7.00 eV above the valence-band top and 1.74 eV below the conduction-band bottom. It takes more than one electron at once (negative U), and there the charge 0 lies 1.29 eV higher. (−1/−3) lies 8.09 eV above the valence-band top and 0.65 eV below the conduction-band bottom. It takes more than one electron at once (negative U), and there the charge −2 lies 0.46 eV higher.", "Counting from the valence-band top, the study from r²SCAN's energies, in HSE06's gap of 6.7 eV, has (+1/−1) at 5.13 eV; (−1/−3) at 6.32 eV. That puts (+1/−1) 1.59 eV and (−1/−3) 0.41 eV below HSE06's conduction-band bottom.", "At a charge of +1, it has 4 O at 1.54 Å, where Si had 4 O at 1.63 Å. At a charge of −1, it has 3 O at 1.58 to 1.65 Å, where Si had 4 O at 1.63 Å (of which 1 O is now 3.29 Å away), and lies 1.2 Å off the site, and one O atom has moved 0.8 Å off its site. At a charge of −3, it has 2 O at 1.69 Å, where Si had 4 O at 1.63 Å (of which 2 O are now 2.34 to 2.70 Å away), and lies 0.6 Å off the site, and 2 O atoms have moved 1.0 to 1.2 Å off their sites.", "At a charge of −2, DD-RSH-CAM leaves a force of 1.2 eV/Å, net of any in the perfect cell, on an atom of a localised state that misses being stable by 0.46 eV, so that state might gain up to some tenths of an eV by relaxing.", "Another form of this crystal is 1 meV per atom lower, so this one may be unstable to a distortion that this supercell can't hold."]}, "run_times": {"this_property": ["Our DFT code, r²SCAN DFPT permittivity and Born charges with their ground state (22 atoms, 40 k-points, further k-points of its own for the field's response): 23 s on 4 vCPUs (AMD EPYC 9R45).", "Our DFT code, RPA@r²SCAN dielectric matrix at one q-point with its ground state (22 atoms, 3 k-points, 1,184 empty bands, 150 eV screening cutoff): 22 s on 16 vCPUs (AMD EPYC).", "Our DFT code, DD-RSH-CAM single point (22 atoms, 20 k-points): 45 s on 16 vCPUs (AMD EPYC).", "Our DFT code, DD-RSH-CAM's screened stand-in single point with band energies (22 atoms, 20 k-points, bands at 3 k-points): 97 s on 16 vCPUs (AMD EPYC).", "Our DFT code, r²SCAN single point (22 atoms, 40 k-points): 12 s on 4 vCPUs (Intel Xeon 6975P-C).", "Our DFT code, HSE06 single point with band energies (22 atoms, 20 k-points, bands at 3 k-points): 71 s on 16 vCPUs (AMD EPYC).", "Our DFT code, r²SCAN single point with band energies (22 atoms, 72 k-points, bands at 4 k-points): 15 s on 4 vCPUs (AMD EPYC).", "Our DFT code, r²SCAN DFPT Γ-point phonons, permittivity and Born charges with their ground state (22 atoms, 40 k-points, further k-points of its own for the field's response): 2.4 min on 4 vCPUs (Intel Xeon 6975P-C).", "pydefect, finite-size charge corrections, 29 runs: 2 to 6 s each on 4 vCPUs (AMD EPYC), summing to 93 s.", "Its runs, timed or not, include those on the perfect crystal, and the semilocal search for the defect's structures."]}}